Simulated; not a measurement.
{"formula": "Ba4CaCu2Fe4F28", "space_group": "C2", "property": "electric field gradients and quadrupole couplings", "method": {"name": "r²SCAN+U (U = 3 eV on Cu and 2.5 eV on Fe)", "program": "dft", "known_error": "In our tests on 74 crystals, none a known magnet or with a U, 83 quadrupole couplings lay typically 10% from the measured ones, but small ones can be far off, and in four salts with nearly degenerate d orbitals Fe's Mössbauer splittings were mostly 1.6 to 3 times too large."}, "notes": ["The gradients are for atoms at rest. Vzz is the tensor's principal value of largest size. A coupling is the size of eQVzz/h, for the isotope's tabulated quadrupole moment Q (Stone, IAEA, INDC(NDS)-0833, 2021). A site's number counts its element's sites in the structure's order.", "The gradients are those of the magnetic state, whose order, uneven filling of the orbitals or slight distortion can give a site a gradient or an asymmetry that the structure's symmetry forbids. Where it makes a site's atoms differ, the largest is given. An NQR line leaves out the hyperfine field of that order, which would split it.", "The remaining notes are on the crystal's structure and ground state.", "In our tests on five chlorides and bromides, the gap in r²SCAN with a U was up to 1.5 eV too narrow. We have tested no fluoride, whose gap may be several eV too narrow.", "r²SCAN+U can choose the wrong magnetic order, or give one to a crystal that really has none."], "caution": "Some of these results are doubtful; see the notes after them.", "structure": {"cell": {"a": 13.789, "b": 5.351, "c": 14.746, "beta": 91.49}, "sites": [["Ba", "4c", 0.1959, 0, 0.3792], ["Ba", "4c", 0.1925, 0.0854, 0.861], ["Ca", "2a", 0, 0.6152, 0], ["Cu", "4c", -0.0061, 0.5295, 0.7489], ["Fe", "4c", 0.1114, 0.0194, 0.6205], ["Fe", "4c", 0.1188, 0.0518, 0.1217], ["F", "4c", 0.0177, 0.0657, 0.4072], ["F", "4c", 0.0126, 0.9722, 0.9089], ["F", "4c", 0.0493, 0.4813, 0.8628], ["F", "4c", 0.0647, 0.5721, 0.3577], ["F", "4c", 0.069, 0.8122, 0.7317], ["F", "4c", 0.0847, 0.247, 0.229], ["F", "4c", 0.1242, 0.3322, 0.0412], ["F", "4c", 0.147, 0.7473, 0.5493], ["F", "4c", 0.1071, 0.3127, 0.7088], ["F", "4c", 0.1218, 0.7509, 0.1988], ["F", "4c", 0.1585, 0.8297, 0.0245], ["F", "4c", 0.1714, 0.2308, 0.5357], ["F", "4c", 0.2362, 0.9828, 0.6878], ["F", "4c", 0.251, 0.0926, 0.1594]], "relaxed_in": "r²SCAN+U (U = 3 eV on Cu and 2.5 eV on Fe)", "starting_structure": "a calculated one from the Materials Project"}, "values": {"sites": {"Ba1": {"Vzz_1e21_V_per_m2": -9.98, "asymmetry": 0.32, "isotope": "137Ba", "quadrupole_coupling_size_MHz": 56.9, "highest_NQR_line_MHz": 29.0}, "Ba2": {"Vzz_1e21_V_per_m2": -3.88, "asymmetry": 0.28, "isotope": "137Ba", "quadrupole_coupling_size_MHz": 22.1, "highest_NQR_line_MHz": 11.2}, "Ca": {"Vzz_1e21_V_per_m2": 1.9, "asymmetry": 0.78, "isotope": "43Ca", "quadrupole_coupling_size_MHz": 1.87, "highest_NQR_line_MHz": 0.375}, "Cu": {"Vzz_1e21_V_per_m2": -13.7, "asymmetry": 0.42, "Vzz_axis": "at 90° to its shortest bond (to F)", "isotope": "63Cu", "quadrupole_coupling_size_MHz": 72.9, "highest_NQR_line_MHz": 37.5}, "Fe1": {"Vzz_1e21_V_per_m2": -5.37, "asymmetry": 0.71}, "Fe2": {"Vzz_1e21_V_per_m2": -3.15, "asymmetry": 0.88}, "F1": {"Vzz_1e21_V_per_m2": 8.21, "asymmetry": 0.06}, "F2": {"Vzz_1e21_V_per_m2": 6.35, "asymmetry": 0.62}, "F3": {"Vzz_1e21_V_per_m2": 14.1, "asymmetry": 0.22}, "F4": {"Vzz_1e21_V_per_m2": 23.7, "asymmetry": 0.07}, "F5": {"Vzz_1e21_V_per_m2": 17.1, "asymmetry": 0.29}, "F6": {"Vzz_1e21_V_per_m2": 14.3, "asymmetry": 0.33}, "F7": {"Vzz_1e21_V_per_m2": 5.73, "asymmetry": 0.12}, "F8": {"Vzz_1e21_V_per_m2": 6.28, "asymmetry": 0.43}, "F9": {"Vzz_1e21_V_per_m2": 7.72, "asymmetry": 0.39}, "F10": {"Vzz_1e21_V_per_m2": 6.94, "asymmetry": 0.4}, "F11": {"Vzz_1e21_V_per_m2": 5.43, "asymmetry": 0.27}, "F12": {"Vzz_1e21_V_per_m2": 6.84, "asymmetry": 0.47}, "F13": {"Vzz_1e21_V_per_m2": 5.04, "asymmetry": 0.17}, "F14": {"Vzz_1e21_V_per_m2": 5.27, "asymmetry": 0.44}}}, "ground_state": {"method": "r²SCAN+U", "program": "dft", "energy_above_hull_meV_per_atom": 48, "magnetic_order": "ferromagnetic", "kind_of_order_is_decided_in_this_method": false}, "notes_on_the_results": {"notes": ["By Löwdin's projections, Cu's d orbitals hold 8.89 electrons, and dxy + dx²−y² − (dxz + dyz)/2 − dz² is −0.45, with z along the axis of Vzz. These counts move charge from anions to cations, so they compare only between sites with like neighbours, and to about 0.03 electron. A positive imbalance makes Vzz more positive, but uneven p orbitals, which aren't counted, often outweigh it.", "Where the asymmetry is near 1, Vzz's sign and axis say little.", "The remaining notes are on the crystal's structure and ground state.", "The crystal's relaxation moved far from the starting structure.", "The magnetic order is undecided, since the lowest states are too close to rank with confidence.", "The gap depends on the order: in r²SCAN+U and on the same k-points, another state, with opposed spins and no net moment, has a gap that is 0.05 eV wider.", "The electrons with a U may settle in several states, and this is the lowest that a search found in this cell."]}, "run_times": {"this_property": ["r²SCAN+U single point with electric field gradients (39 atoms, 96 k-points, spin-polarised): 3.8 min on 16 vCPUs (AMD EPYC).", "r²SCAN+U single point (39 atoms, 96 k-points, spin-polarised): 4.8 min on 16 vCPUs (AMD EPYC).", "Together these used 2.3 vCPU-hours."]}}